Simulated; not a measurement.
{"formula": "Na2S2", "space_group": "P6_3/mmc", "property": "relaxed structure and ground state", "method": {"name": "r²SCAN", "program": "dft", "in_general": "The crystal is relaxed with density functional theory in a plane-wave PAW code, using r²SCAN, a meta-GGA functional, with spin. DFT starts from a learned potential's guess (PET-MAD or PET-OMat) where that lies near the starting structure, and from the starting structure too where the guess goes far. A few collinear magnetic orders are tried wherever a moment survives, and the relaxation keeps the starting symmetry unless such an order lowers it. All this is at 0 K, for perfectly ordered crystals, without zero-point energy, spin–orbit coupling, a Hubbard U or long-range dispersion forces.", "caveats": ["This is β-Na₂S₂, one of its two hexagonal forms."]}, "notes": ["Its formula, as written here, counts as 2 formula units."], "structure": {"cell": {"a": 4.457, "c": 10.214}, "sites": [["Na", "2a", 0, 0, 0], ["Na", "2c", "1/3", "2/3", 0.25], ["S", "4f", "1/3", "2/3", 0.6443]], "relaxed_in": "r²SCAN", "starting_structure": "a calculated one from the Materials Project", "before_relaxation": {"space_group": "P6_3/mmc", "cell": {"a": 4.452, "c": 10.176}, "sites": [["Na", "2a", 0, 0, 0], ["Na", "2c", "1/3", "2/3", 0.25], ["S", "4f", "1/3", "2/3", 0.6442]]}}, "values": {"volume_Å3_per_atom": 21.96, "density_g_per_cm3": 2.08, "formation_energy_eV_per_atom": -1.007, "cohesive_energy_eV_per_atom": 3.02, "band_gap_eV": 1.6, "least_direct_gap_eV": 1.6, "magnetic_order": "none"}, "notes_on_the_results": {"notes": ["Relaxed Na₂S₂ (its formula unit is taken as NaS): space group P6_3/mmc, 8 atoms in the primitive cell, 21.96 Å³ per atom, 2.08 g/cm³", "Neighbours: Na1 has 6 S at 2.97 Å [NaS₆ octahedron, angles 83 to 97°]. Na2 has 6 S at 2.79 Å. S has 1 S at 2.16 Å and 6 Na (3 at 2.79 and 3 at 2.97 Å). The shortest Na–Na distance is 3.62 Å.", "Formation energy: −1.007 eV per atom, from bcc Na (space group Im-3m) and orthorhombic S₈ (space group Fddd).", "Cohesive energy: 3.02 eV per atom, from free atoms. The elements' own are Na 1.08, S 2.95. The calculated values leave out spin–orbit coupling.", "Magnetism: no moments survive from a start with parallel spins.", "Band gap (r²SCAN): 1.60 eV, direct, at Γ."]}, "run_times": {"this_calculation": ["r²SCAN single point, 2 runs (8 atoms): 4 s (75 k-points, spin-polarised) and 14 s (324 k-points) on 4 vCPUs.", "r²SCAN relaxation (8 atoms, 75 k-points, 5 steps): 14 s on 4 vCPUs (Intel Xeon).", "r²SCAN single point with band energies, 2 runs (8 atoms, 75 k-points): 8 s (bands at 3 k-points) and 15 s (bands at 45 k-points) on 4 vCPUs (Intel Xeon).", "Together these used 3.7 vCPU-minutes."]}}